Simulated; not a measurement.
{"formula": "CsGaHP3O10", "space_group": "Pca2_1", "property": "relaxed structure and formation energy", "method": {"name": "r²SCAN", "program": "dft", "known_error": "On oxides and halides in our tests, it missed measured formation enthalpies by 0.07 eV per atom and volumes by 1% on average. Its competing phases and elements may have used any of our builds. Put on one zero, their energies agreed within 0.13 meV per atom in nine of ten, but about one magnetic run in fifty ended in another state."}, "notes": ["A learned potential took the relaxation's first steps, and DFT finished it. No distortion of lower symmetry was looked for, except any that an order of spins or orbitals brings, so the crystal may be unstable against one.", "The hull is built from a list of measured and predicted phases of these elements, in the same method. Most of those were relaxed by a learned potential and then loosely by DFT, which in a few left the potential's cell as it was.", "A label such as P1 counts that element's sites, in the structure's order.", "The gap in r²SCAN is typically 20 to 30% too narrow, by our tests."], "values": {"formation_energy_eV_per_atom": -2.272, "energy_above_hull_meV_per_atom": 0, "cohesive_energy_eV_per_atom": 5.05, "band_gap_eV": 5.87, "gap_is_direct": true, "least_direct_gap_eV": 5.87, "density_g_per_cm3": 3.28, "volume_Å3_per_atom": 14.44, "magnetic_order": "none", "dimensions_of_bonding": 3, "is_polar": true, "nearest_neighbours_Å": {"H–O": 1.06, "P–O": 1.49, "Ga–O": 1.94, "Cs–O": 3.09}, "neighbours": {"Cs": "13 O at 3.09 to 3.92 Å [1 more O at 4.28 Å]", "Ga": "6 O (2 at 1.94, 2 at 1.96 and 2 at 1.97 Å) [GaO₆ octahedron, angles 86 to 92°]", "H": "2 O at 1.06 and 1.40 Å (174° apart)", "P1, P2 and P3": "4 O at 1.49 to 1.63 Å", "O1 and O4": "2 P at 1.57 to 1.63 Å (134 to 135° apart)", "O2, O5, O7 and O8": "1 P at 1.49 to 1.51 Å, 1 Ga at 1.94 to 1.97 Å (P–O–Ga 130 to 136°) and 1 Cs at 3.58 to 3.72 Å", "O3": "1 H at 1.06 Å, 1 P at 1.55 Å and 2 Cs at 3.28 and 3.45 Å", "O6 and O10": "1 P at 1.50 to 1.52 Å, 1 Ga at 1.94 to 1.97 Å (P–O–Ga 132 to 135°) and 1 Cs at 3.19 to 3.20 Å", "O9": "1 H at 1.40 Å, 1 P at 1.51 Å and 2 Cs at 3.09 and 3.23 Å"}, "shortest_distances_of_other_pairs_Å": {"Cs–P": 3.74}, "lowest_mixture_of_other_formulas": [{"formula": "CsGa2P5O16", "space_group": "Pc", "share_of_atoms": 0.5, "formation_energy_eV_per_atom": -2.355, "structure_is_from": "the Materials Project"}, {"formula": "Cs2GaH3P4O14", "space_group": "P2_1/c", "share_of_atoms": 0.5, "formation_energy_eV_per_atom": -2.172, "structure_is_from": "the Materials Project"}], "energy_above_that_mixture_meV_per_atom": -9}, "measured": ["Measured on CsGaHP3O10 (orthorhombic): density 3.302 g/cm³ (calculated from X-ray cell).", "Measured on CsGaP3HO10 (C2): volume 14.22 Å³/atom (295 K, diffraction)."], "structure": {"cell": {"a": 11.796, "b": 4.976, "c": 15.749}, "sites": [["Cs", "4a", 0.1205, 0.0278, 0], ["Ga", "4a", 0.1847, 0.0007, 0.2656], ["H", "4a", 0.1352, 0.4874, 0.5091], ["P", "4a", 0.0663, 0.7589, 0.7603], ["P", "4a", 0.0983, 0.5063, 0.3736], ["P", "4a", 0.2384, 0.5, 0.6514], ["O", "4a", 0.0216, 0.5477, 0.8285], ["O", "4a", 0.0308, 0.0827, 0.2259], ["O", "4a", 0.0662, 0.4495, 0.4677], ["O", "4a", 0.1123, 0.5778, 0.6864], ["O", "4a", 0.1245, 0.801, 0.3636], ["O", "4a", 0.1603, 0.9105, 0.803], ["O", "4a", 0.1768, 0.6821, 0.1947], ["O", "4a", 0.1872, 0.3156, 0.3408], ["O", "4a", 0.2325, 0.5454, 0.5567], ["O", "4a", 0.2459, 0.2042, 0.1711]], "relaxed_in": "r²SCAN", "before_relaxation": {"source": "a calculated one from the Materials Project", "space_group": "Pca2_1", "cell": {"a": 11.779, "b": 4.969, "c": 15.663}, "sites": [["Cs", "4a", 0.115, 0.0282, 0], ["Ga", "4a", 0.1813, 0.0017, 0.2647], ["H", "4a", 0.1381, 0.4901, 0.5101], ["P", "4a", 0.0696, 0.7589, 0.7605], ["P", "4a", 0.0959, 0.5062, 0.374], ["P", "4a", 0.2411, 0.4997, 0.6506], ["O", "4a", 0.0246, 0.5538, 0.8304], ["O", "4a", 0.0272, 0.0852, 0.2247], ["O", "4a", 0.067, 0.4502, 0.4687], ["O", "4a", 0.1161, 0.5726, 0.688], ["O", "4a", 0.1198, 0.8016, 0.3629], ["O", "4a", 0.1634, 0.9131, 0.8023], ["O", "4a", 0.1735, 0.6811, 0.1934], ["O", "4a", 0.1848, 0.3184, 0.3398], ["O", "4a", 0.233, 0.5494, 0.5558], ["O", "4a", 0.2419, 0.2036, 0.1688]]}}, "notes_on_the_results": {"notes": ["Through its 6 O, Ga shares corners with 6 P. Through its 4 O, P1 shares corners with 2 Ga and 2 P (P–O–P 134 to 135°). Through their 4 O, P2 and P3 each share corners with 2 Ga and 1 P (P–O–P 134 to 135°). That count leaves out Cs.", "The formation energy is relative to bcc Cs, α-Ga, H₂ molecules, black P (measured enthalpies usually start from red P or else from white P, which lies higher) and O₂ molecules.", "Another structure of this formula, a measured one (COD 8100362) in space group P2/c, lies 1 meV per atom above the crystal, which counts as a tie, and has nearly the same volume.", "The relaxed crystal is itself among the listed phases, one from the Materials Project, and the Materials Project or the COD lists a sample in its space group.", "No moments survive from a start with parallel spins.", "The band gap is direct, at Γ."]}, "run_times": {"relaxation_and_ground_state": ["The learned potential PET-MAD, first guess at the structure, which DFT may not use (64 atoms): 25 s on 4 vCPUs (AMD EPYC).", "r²SCAN single point, 2 runs (64 atoms): 45 s (12 k-points, spin-polarised) and 70 s (48 k-points) on 16 vCPUs (Intel Xeon).", "r²SCAN relaxation (64 atoms, 12 k-points, 7 steps): 55 s on 16 vCPUs (Intel Xeon).", "r²SCAN single point with band energies, 2 runs (64 atoms, 12 k-points): 39 s (bands at 4 k-points) and 90 s (bands at 39 k-points) on 16 vCPUs (Intel Xeon).", "Together these used 81 vCPU-minutes."]}}